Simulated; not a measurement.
{"formula": "Rb3TlBr4", "space_group": "I4/mmm", "property": "relaxed structure and formation energy", "method": {"name": "r²SCAN+rVV10", "program": "our DFT code"}, "notes": ["A learned potential took the relaxation's first steps, and DFT finished it. No distortion of lower symmetry was looked for, except any that an order of spins or orbitals brings, so the crystal may be unstable against one.", "The values with spin–orbit coupling rest on a further run, with no atom moved. All the others leave it out. In our tests on six compounds, our DFT code and VASP differed by 0.01 eV per atom on average in the coupling's effect on the formation energy.", "The hull is built from a list of measured and predicted phases of these elements, in the same method. Most of those were relaxed by a learned potential and then loosely by DFT, which in a few left the potential's cell as it was.", "Without spin–orbit coupling, which lowers free atoms of Tl, Pb, Bi and Po, the cohesive energy is too high.", "A label such as Rb1 counts that element's sites, in the structure's order.", "The formation energy is relative to bcc Rb, hcp Tl and solid Br₂.", "Our list of phases has no other structure of this formula, so none was compared.", "Without spin–orbit coupling, the gap in r²SCAN+rVV10 of a halide of Tl or Pb is typically about 10% too narrow.", "With spin–orbit coupling a gap in r²SCAN+rVV10 is usually too narrow, so it needn't be nearer the real one than the gap without."], "values": {"formation_energy_eV_per_atom": -1.716, "energy_above_hull_meV_per_atom": 11, "cohesive_energy_eV_per_atom": 3.06, "band_gap_eV": 3.77, "gap_is_direct": false, "least_direct_gap_eV": 3.79, "density_g_per_cm3": 4.16, "volume_Å3_per_atom": 38.93, "magnetic_order": "none", "formation_energy_with_spin_orbit_eV_per_atom": -1.692, "band_gap_with_spin_orbit_eV": 3.18, "least_direct_gap_with_spin_orbit_eV": 3.18, "dimensions_of_bonding": 3, "is_polar": false, "nearest_neighbours_Å": {"Tl–Br": 3.33, "Rb–Br": 3.39}, "neighbours": {"Rb1": "6 Br (4 at 3.39 and 2 at 3.45 Å) [RbBr₆ octahedron]", "Rb2": "6 Br at 3.39 Å [RbBr₆ octahedron]", "Tl": "6 Br (2 at 3.33 and 4 at 3.39 Å) [TlBr₆ octahedron]", "Br1": "4 Rb at 3.39 Å and 2 Tl at 3.39 Å", "Br2": "1 Tl at 3.33 Å and 5 Rb (4 at 3.39 and 1 at 3.45 Å)"}, "lowest_mixture_of_other_formulas": [{"formula": "RbBr", "space_group": "Pm-3m", "share_of_atoms": 0.75, "formation_energy_eV_per_atom": -1.985, "structure_is_from": "the Materials Project"}, {"formula": "TlBr", "space_group": "Pm-3m", "share_of_atoms": 0.25, "formation_energy_eV_per_atom": -0.954, "structure_is_from": "the Materials Project"}], "energy_above_that_mixture_meV_per_atom": 11}, "structure": {"cell": {"a": 6.778, "c": 13.56}, "sites": [["Rb", "2a", 0, 0, 0], ["Rb", "4d", 0, 0.5, 0.25], ["Tl", "2b", 0, 0, 0.5], ["Br", "4c", 0, 0.5, 0], ["Br", "4e", 0, 0, 0.2543]], "relaxed_in": "r²SCAN+rVV10", "before_relaxation": {"source": "a calculated one from the Alexandria database", "space_group": "I4/mmm", "cell": {"a": 6.934, "c": 13.895}, "sites": [["Rb", "2a", 0, 0, 0], ["Rb", "4d", 0, 0.5, 0.25], ["Tl", "2b", 0, 0, 0.5], ["Br", "4c", 0, 0.5, 0], ["Br", "4e", 0, 0, 0.255]]}}, "notes_on_the_results": {"notes": ["Through its 6 Br, Tl shares corners with 4 Tl (Tl–Br–Tl 180°). That count leaves out Rb.", "The RbBr in the mixture lies 3 meV per atom below its usual form, which is in space group Fm-3m (COD 9009737).", "The relaxed crystal is itself among the listed phases, one from Alexandria.", "No moments survive from a start with parallel spins.", "The band gap is indirect, from the zone-boundary point k = (0.5, 0.5, 0.5) to the zone-boundary point k = (0.5, 0.5, 0). At their nearest, the two edges' k-points lie 0.23 Å⁻¹ apart. The least direct gap lies at the zone-boundary point k = (0.5, 0.5, 0). Here k is in the reciprocal axes of the conventional cell."], "on_the_method": {"known_error": "On compounds with a large volume per atom in our tests, it missed measured formation enthalpies by 0.06 eV per atom and volumes by 1.7% on average. Its competing phases and elements may have used any of our builds. Put on one zero, their energies agreed within 0.13 meV per atom in nine of ten, but about one magnetic run in fifty ended in another state."}}, "run_times": {"relaxation_and_ground_state": ["The learned potential PET-MAD, first guess at the structure, which DFT may not use (8 atoms): 13 s on 4 vCPUs (Intel Xeon).", "Our DFT code, r²SCAN+rVV10 single point, 2 runs (8 atoms): 6 s (16 k-points) and 7 s (32 k-points, spin-polarised) on 4 vCPUs (Intel Xeon).", "Our DFT code, r²SCAN+rVV10 relaxation (8 atoms, 32 k-points, 5 steps): 12 s on 4 vCPUs (AMD EPYC).", "Our DFT code, r²SCAN+rVV10 relaxation (8 atoms, 147 k-points, 3 steps): 4 s on 16 vCPUs (AMD EPYC).", "Our DFT code, r²SCAN+rVV10 single point with band energies, 2 runs (8 atoms, 32 k-points): 9 s (bands at 18 k-points) and 11 s (bands at 41 k-points) on 4 vCPUs (Intel Xeon).", "Our DFT code, r²SCAN+rVV10+SOC single point with band energies (8 atoms, 16 k-points, bands at 6 k-points): 11 s on 4 vCPUs (Intel Xeon).", "Our DFT code, r²SCAN+rVV10+SOC single point with band energies (8 atoms, 16 k-points, with a search for the band edges over many further k-points): 17 s on 16 vCPUs (Intel Xeon).", "Together these used 10 vCPU-minutes."]}}